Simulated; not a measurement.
{"formula": "Cr2Ni6Ir", "space_group": "Fmmm", "property": "Mössbauer parameters", "of": {"nucleus": "193Ir"}, "method": {"name": "r²SCAN", "program": "dft", "known_error": "These runs use the DFT code's usual PAW data, as the ground state did."}, "notes": ["The hyperfine field rests on the calculated magnetic order, leaves out its orbital and dipolar parts, which can be as large, and isn't given as a value. It has hardly been tested at this nucleus, and may be several times off.", "Spin–orbit coupling is left out, which can move the gradients at and beside Ir. In our tests it moved some heavy elements' by next to nothing, and Bi's in Bi₂Se₃ by over half.", "The gradients are those of the magnetic state, whose order, uneven filling of the orbitals or slight distortion can give a site a gradient or an asymmetry that the structure's symmetry forbids.", "The remaining notes are on the crystal's structure and ground state.", "r²SCAN puts the magnetic metals Cr, Fe and Co too low in energy beside many of their compounds, so one that has been made can seem unstable, most of all where that element is among its competing phases.", "r²SCAN can give a metal moments that are too large, or that the real one lacks, and can choose the wrong order."], "values": {"sites": {"Ir": {"isomer_shift_mm_per_s": 1.49, "quadrupole_splitting_mm_per_s": -1.46, "Vzz_1e21_V_per_m2": -9.45, "asymmetry": 0, "Vzz_axis": "along b", "contact_hyperfine_field_T": null}}}, "structure": {"cell": {"a": 3.616, "b": 10.531, "c": 10.796}, "sites": [["Cr", "8i", 0, 0, 0.3358], ["Ni", "8h", 0, 0.3298, 0], ["Ni", "16m", 0, 0.1688, 0.1682], ["Ir", "4a", 0, 0, 0]], "relaxed_in": "r²SCAN", "starting_structure": "a calculated one from the Alexandria database"}, "ground_state": {"method": "r²SCAN", "program": "dft", "energy_above_hull_meV_per_atom": 71, "magnetic_order": "antiferromagnetic"}, "notes_on_the_results": {"notes": ["The parameters are for atoms at rest. Velocities are for the γ ray of 73 keV. The splitting has the sign of eQVzz, for the ground level's tabulated quadrupole moment Q of +751 mb (Stone, IAEA, INDC(NDS)-0833, 2021).", "At Ir the calculation gives a contact hyperfine field of size 57.2 T.", "By Löwdin's projections in the DFT code, Ir's d orbitals hold 8.00 electrons, and dxy + dx²−y² − (dxz + dyz)/2 − dz² is −0.01, with z along the axis of Vzz. These counts move charge from anions to cations, so they compare only between sites with like neighbours, and to about 0.03 electron. A positive imbalance makes Vzz more positive, but uneven p orbitals, which aren't counted, often outweigh it.", "The isomer shift is against Ir metal, from the density at the nucleus by a straight line that is fitted to the measured shifts of 7 sites. So few sites make the known error itself unsure, and five of them are complex ions, which we calculated in salts of our own choice."]}, "run_times": {"this_property": ["r²SCAN single point with electric field gradients (18 atoms, 900 k-points, spin-polarised): 82 s on 16 vCPUs (Intel Xeon).", "r²SCAN single point with electric field gradients on a coarser k-mesh as a check (18 atoms, 450 k-points, spin-polarised): 90 s on 16 vCPUs (Intel Xeon).", "r²SCAN single point (18 atoms, 640 k-points, spin-polarised): 2.6 min on 16 vCPUs (AMD EPYC).", "Together these used 88 vCPU-minutes."]}}